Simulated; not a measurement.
{"step": "SiH2OC(CF3)(CHC(CF3)(O))* → hfac* + SiH2*", "abbreviations": {"hfac": "hexafluoroacetylacetonate, C5HO2F6"}, "face": "Rh(111)", "about": "Part of a network of reactions for the thermal atomic layer deposition of Rh on itself. The slab was cut from the crystal at rev-vdW-DF2's lattice (a = 3.811 Å), and is 6.6 Å thick, with its lowest 50% of atoms held. In rev-vdW-DF2's tests of this slab with Cl, CO and an adatom, a finer k-mesh than the energies' moved an energy of adsorption by up to 0.01 eV (0.6%), a wider cell (where the site was the same) by 0.04 eV (2.1%), and more held layers by 0.06 eV (3.0%), where the percentages are of those energies' mean size. The clean slab has no moment in rev-vdW-DF2, but r²SCAN+rVV10 has a magnetic state that is 3 meV an atom lower, which isn't used.", "method": "Plane-wave PAW DFT in our DFT code. rev-vdW-DF2 made the structures and vibrations, from starts that learned potentials proposed, and r²SCAN+rVV10, optB88-vdW and RPBE are single points on those structures. optB88-vdW is close kin to rev-vdW-DF2, so their agreement shows little, and RPBE has no dispersion, so it binds large fragments too weakly. A star marks what is adsorbed. Each fragment is alone in its cell on a clean face, where a film that grows is crowded and rough. Energies are electronic, with no zero-point energy unless they say so. The slab is Rh100, with its lowest 50 atoms held, in a cell of 1.57 nm² by 25 Å, with a dipole correction. Its k-mesh is 2×2 shifted for structures and 3×3 for energies, which are extrapolated from a Gaussian smearing of 0.2 eV. Each energy had a search for lower electronic states. rev-vdW-DF2's also tested for a magnet, and the other methods have spin only where it found one. Wavenumbers are with the slab held still, so by the reduced mass the stretch of a bond to one of its atoms is too low, by up to about half where that atom is much the lighter. Reactants and products are each at their lowest found, and apart, from runs that aren't among those timed here. Atoms count as bonded within 1.22 times the sum of their covalent radii plus 0.1 Å, and hollows of different stacking aren't told apart.", "search": "The learned potential PET-MAD began 36 scans and 80 guesses with the bonds half made, and refined the lowest. Another learned potential climbed from 32 copies of the lowest tops. DFT tried 1 of the lowest paths, and a lower one may exist. Moves between sites and conformers are taken to be faster than the step. One calculator jumped between all these structures, which is the likely cause of any warning on its trajectory's energy.", "known_errors": ["Against 15 barriers of small molecules on Ru, Rh, Ir and NiAl, derived from measurements (three are those of functionals that match molecular beams, one of them RPBE), the mean absolute error was 0.41 eV (46% of the mean size) in rev-vdW-DF2, 0.50 (55%) in r²SCAN+rVV10, 0.35 (39%) in optB88-vdW and 0.16 (18%) in RPBE. On average rev-vdW-DF2 put the 7 from the gas 0.56 eV (77%) too low, the 5 splittings on the surface 0.29 eV (31%) too low and the 3 recombinations 0.28 eV (22%) too high. In rev-vdW-DF2, 29 differences between them of over 0.2 eV (0.87 on average) were 58% off, and 86% had the right sign. So rev-vdW-DF2 missed our pass mark (0.2 eV and 25%, with differences under 50% off and 85% right in sign). RPBE met it. Trends between faces are barely tested. No measured case had a halogen, a precursor or a large ligand, or was on Mo or a silicide.", "A random 162 steps were searched again on PET-MAD alone, about three times as hard and from another seed. In rev-vdW-DF2 its top was over 0.1 eV lower (about 14% of a typical barrier) in 24, and that much higher in 11. Only 10 of the lower ones were converged saddles that lead to the products, and those were at most 0.5 eV lower.", "As a test of the program alone, VASP made r²SCAN+rVV10 single points on the same structures for 1099 steps of smaller fragments without spin. Its barriers differed from our DFT code's by a mean 0.004 eV (0.6% of their mean size), and by at most 0.03."], "outcome": "On the lowest proposed path DFT couldn't converge this step's saddle, so the barrier is only an estimate, which may be too high or too low. The top is no stationary point: DFT relaxed it with its reacting coordinates held where PET-MAD's path was highest, and with springs on any other bond within the adsorbate that was about to part. ", "in_rev-vdW-DF2": {"apart": {"hfac*": "O to 1 Rh; C to 1 Rh (×3); O to 2 Rh", "SiH2*": "Si to 3 Rh; H to 1 Rh (×2)"}, "at_the_top": {"bonds_to_the_slab_Å": {"O1–Rh(s)": [2.08], "C2–Rh(s)": [2.26], "C3–Rh(s)": [2.15], "C5–Rh(s)": [2.18], "O6–Rh(s)": [2.16], "Si7–Rh(s)": [2.33, 2.35, 2.74], "H8–Rh(s)": [1.64], "H9–Rh(s)": [1.64]}, "own_bonds_Å": {"O1–C2": 1.32, "C2–C3": 1.44, "C3–C5": 1.47, "C5–O6": 1.33, "O6–Si7": 2.21, "Si7–H8": 1.77, "Si7–H9": 1.77, "C5–C10": 1.54, "C10–F11": 1.35, "C10–F12": 1.36, "C10–F13": 1.36, "C2–C14": 1.54, "C14–F15": 1.36, "C14–F16": 1.35, "C14–F17": 1.35}, "bader_charge_e": -0.34, "bader_charges_e": {"O1": -0.99, "C2": 0.66, "C3": -0.09, "C5": 0.6, "O6": -1.06, "Si7": 1.18, "C10": 1.74, "F11": -0.64, "F12": -0.64, "F13": -0.61, "C14": 1.74, "F15": -0.64, "F16": -0.64, "F17": -0.61}, "work_function_eV": {"clean": 5.42, "with_it": 5.45}, "d_band_centre_of_the_bonded_atoms_when_clean_eV": -1.77, "largest_move_of_a_slab_atom_Å": 0.21, "wavenumbers_cm-1": "187i 45 57 59 66 69 81 93 130 165 186 192 206 240 275 292 298 306 326 359 378 423 429 440 472 505 544 552 595 622 654 706 715 725 764 803 872 983 1037 1057 1070 1091 1096 1168 1207 1248 1294 1392 1678 1693 3054"}}, "notes": ["SiH2OC(CF3)(CHC(CF3)(O))* has no energy, as it relaxed to SiHOC(CF3)(CHC(CF3)(O))* + H*.", "Whatever has over nine atoms other than H is in a wider cell than the rest. Each energy is taken against its own cell's clean slab."], "run_times": ["a search for a fragment's poses with the learned potential PET-MAD (117 atoms): 1,366 s on 16 vCPUs (AMD EPYC).", "a search for a step's saddles with the learned potential PET-MAD (117 atoms): 4,961 s on 16 vCPUs (AMD EPYC).", "rev-vdW-DF2 search for a saddle and its ends in our DFT code, with the learned potential PET-MAD choosing the steps (117 atoms): 1,288 s on 16 vCPUs (AMD EPYC).", "rev-vdW-DF2 relaxation of a slab in our DFT code (100 atoms): 59 s on 16 vCPUs (AMD EPYC).", "rev-vdW-DF2 single point on a slab in our DFT code, with a search for lower electronic states, 3 runs (100 to 117 atoms): 37 to 2,134 s each on 16 vCPUs (AMD EPYC, Intel Xeon).", "r²SCAN+rVV10 single point on a slab in our DFT code, with a search for lower electronic states, 2 runs (100 to 117 atoms): 352 to 877 s each on 16 vCPUs (AMD EPYC, Intel Xeon).", "optB88-vdW single point on a slab in our DFT code, with a search for lower electronic states, 2 runs (100 to 117 atoms): 75 to 380 s each on 16 vCPUs (AMD EPYC, Intel Xeon).", "RPBE single point on a slab in our DFT code, with a search for lower electronic states, 2 runs (100 to 117 atoms): 57 to 267 s each on 16 vCPUs (AMD EPYC, Intel Xeon).", "searches for saddles and their ends with a learned potential, and not DFT (117 atoms): 12 s on one shared H100.", "rev-vdW-DF2 force constants of an adsorbate by finite differences in our DFT code, 3 runs (117 atoms): 1,646 to 4,915 s each on 16 vCPUs (AMD EPYC, Intel Xeon)."]}